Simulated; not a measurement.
{"formula": "AgAlBr4", "space_group": "P-42c", "property": "electric field gradients and quadrupole couplings", "method": {"name": "r²SCAN+rVV10", "program": "dft", "known_error": "In our tests on 74 crystals, 83 quadrupole couplings of various elements lay typically 10% from the measured ones, and within 25% four times in five, though small ones can be far off."}, "notes": ["The gradients are for atoms at rest. Vzz is the tensor's principal value of largest size. A coupling is the size of eQVzz/h, for the isotope's tabulated quadrupole moment Q (Stone, IAEA, INDC(NDS)-0833, 2021).", "The remaining notes are on the crystal's structure and ground state.", "r²SCAN+rVV10 puts Cu's and Ag's filled d levels too high, so such a compound's gap is typically 1 to 2 eV too narrow, and can close."], "values": {"sites": {"Ag": {"Vzz_1e21_V_per_m2": -0.39, "asymmetry": 0.0}, "Al": {"Vzz_1e21_V_per_m2": -0.63, "asymmetry": 0.12, "isotope": "27Al", "quadrupole_coupling_size_MHz": 2.23, "highest_NQR_line_MHz": 0.668}, "Br": {"Vzz_1e21_V_per_m2": 24.8, "asymmetry": 0.72, "Vzz_axis": "towards a neighbouring Al", "isotope": "79Br", "quadrupole_coupling_size_MHz": 185, "highest_NQR_line_MHz": 100}}}, "structure": {"cell": {"a": 5.866, "c": 11.084}, "sites": [["Ag", "2e", 0, 0, 0], ["Al", "2b", 0.5, 0, 0.25], ["Br", "8n", 0.2482, 0.2842, 0.6342]], "relaxed_in": "r²SCAN+rVV10", "starting_structure": "a calculated one, made by putting other elements into a structure from the Materials Project or the Crystallography Open Database and relaxing it with the learned potential PET-OMat"}, "ground_state": {"method": "r²SCAN+rVV10", "program": "dft", "energy_above_hull_meV_per_atom": 0, "magnetic_order": "none"}, "notes_on_the_results": {"notes": ["By Löwdin's projections, Br's p orbital along the axis of Vzz holds 1.64 electrons, and the two across it 1.88 each on average. These counts move charge from anions to cations, so they compare only between sites with like neighbours, and to about 0.03 electron. In our tests such counts followed large changes of a gradient, but not always those of about 10%."]}, "run_times": {"this_property": ["r²SCAN+rVV10 single point with electric field gradients (12 atoms, 100 k-points): 26 s on 4 vCPUs (Intel Xeon).", "r²SCAN+rVV10 single point (12 atoms, 100 k-points): 42 s on 4 vCPUs (Intel Xeon).", "Together these used 4.5 vCPU-minutes."]}}